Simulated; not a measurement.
{"formula": "Ti2NbAu", "space_group": "P4/mmm", "property": "relaxed structure and formation energy", "method": {"name": "r²SCAN", "program": "our DFT code", "known_error": "On alloys and other crystals with few anions or none in our tests, it missed measured formation enthalpies by 0.05 eV per atom and volumes by 1.5% on average. Its competing phases and elements may have used any of our builds. Put on one zero, their energies agreed within 0.13 meV per atom in nine of ten, but about one magnetic run in fifty ended in another state."}, "notes": ["A learned potential took the relaxation's first steps, and DFT finished it. No distortion of lower symmetry was looked for, except any that an order of spins or orbitals brings, so the crystal may be unstable against one.", "The values with spin–orbit coupling rest on a further run, with no atom moved. All the others leave it out. In our tests on six compounds, our DFT code and VASP differed by 0.01 eV per atom on average in the coupling's effect on the formation energy.", "The hull is built from a list of measured and predicted phases of these elements, in the same method. Most of those were relaxed by a learned potential and then loosely by DFT, which in a few left the potential's cell as it was.", "In our tests the cohesive energies of 22 transition metals missed by 0.4 eV per atom on average, and a compound carries its elements' errors in proportion.", "The states at the Fermi level are averaged over about 0.1 eV.", "The formation energy is relative to ω-Ti (lower in r²SCAN than its usual form), bcc Nb and fcc Au."], "structure": {"cell": {"a": 4.471, "c": 3.347}, "sites": [["Ti", "2e", 0, 0.5, 0.5], ["Nb", "1a", 0, 0, 0], ["Au", "1c", 0.5, 0.5, 0]], "relaxed_in": "r²SCAN", "before_relaxation": {"source": "a calculated one from the Alexandria database", "space_group": "P4/mmm", "cell": {"a": 4.497, "c": 3.358}, "sites": [["Ti", "2e", 0, 0.5, 0.5], ["Nb", "1a", 0, 0, 0], ["Au", "1c", 0.5, 0.5, 0]]}}, "values": {"formation_energy_eV_per_atom": -0.25, "energy_above_hull_meV_per_atom": 80, "cohesive_energy_eV_per_atom": 5.06, "band_gap_eV": 0.0, "states_at_fermi_level_per_eV_per_atom": 1.08, "unenhanced_sommerfeld_coefficient_mJ_per_K2_per_mol_of_atoms": 2.55, "density_g_per_cm3": 9.57, "volume_Å3_per_atom": 16.73, "magnetic_order": "none", "formation_energy_with_spin_orbit_eV_per_atom": -0.282, "band_gap_with_spin_orbit_eV": 0.0, "states_at_fermi_level_with_spin_orbit_per_eV_per_atom": 1.07, "dimensions_of_bonding": 3, "is_polar": false, "nearest_neighbours_Å": {"Ti–Au": 2.79, "Ti–Nb": 2.79}, "neighbours": {"Ti": "4 Nb at 2.79 Å, 4 Au at 2.79 Å and 6 Ti (4 at 3.16 and 2 at 3.35 Å)", "Nb": "8 Ti at 2.79 Å, 4 Au at 3.16 Å and 2 Nb at 3.35 Å", "Au": "8 Ti at 2.79 Å and 4 Nb at 3.16 Å"}, "shortest_distances_of_other_pairs_Å": {"Au–Au": 3.35}, "lowest_mixture_of_other_formulas": [{"formula": "Ti3Nb3Au2", "space_group": "R32", "share_of_atoms": 0.667, "formation_energy_eV_per_atom": -0.301, "structure_is_by_analogy": true}, {"formula": "Ti3Au", "space_group": "Pm-3n", "share_of_atoms": 0.333, "formation_energy_eV_per_atom": -0.387, "structure_is_from": "the Materials Project"}], "energy_above_that_mixture_meV_per_atom": 79}, "notes_on_the_results": {"notes": ["The crystal lies 80 meV per atom above another structure of this formula, one from our own calculations in space group Ama2. That structure has a formation energy of −0.330 eV per atom and 16.9 Å³ per atom, and is listed with 8 atoms in its primitive cell. On its own mesh of k-points, that structure's gap is zero in r²SCAN.", "No lower state came from starting with parallel or opposed spins."]}, "run_times": {"relaxation_and_ground_state": ["The learned potential PET-MAD, first guess at the structure, which DFT may not use (4 atoms): 11 s on 4 vCPUs (AMD EPYC).", "Our DFT code, r²SCAN single point, 16 runs: from 6 s (4 atoms, 448 k-points, spin-polarised, light settings) to 61 s (8 atoms, 224 k-points, spin-polarised, light settings) on 4 vCPUs, summing to 4.9 min.", "Our DFT code, r²SCAN relaxation (4 atoms, 588 k-points, 7 steps): 10 s on 4 vCPUs (AMD EPYC).", "Our DFT code, r²SCAN relaxation (4 atoms, 3,146 k-points, 5 steps): 10 s on 16 vCPUs (AMD EPYC).", "Our DFT code, r²SCAN single point with band energies (4 atoms, 686 k-points, bands at 312 k-points): 9 s on 4 vCPUs (AMD EPYC).", "Our DFT code, r²SCAN single point with density of states (4 atoms, 2,873 k-points): 18 s on 4 vCPUs (AMD EPYC).", "Our DFT code, r²SCAN+SOC single point with density of states (4 atoms, 2,873 k-points): 18 s on 16 vCPUs (AMD EPYC).", "Together these used 30 vCPU-minutes."]}}